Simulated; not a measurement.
{"material": "amorphous SiO₂/largely crystalline HfO₂ with an oxide layer of 75% Sc and 25% Ta", "family": "dipole layers between amorphous silica and largely crystalline hafnia", "design": {"dopant": "Ta", "codopant": "Sc", "share": 75}, "added_cations_1e14_per_cm2": {"Sc": 5.44, "Ta": 1.81}, "method": "Learned potentials made this structure. NEP89 quenched the two films, and PET-MAD relaxed them, and then, with every mass set to 25 u, melted the middle of the stack at 5000 K, held it at 3200 K for 4.5 ps, cooled it to 1400 K in 9 ps and then to 100 K, and relaxed it. r²SCAN at 500 eV (PAW, Γ point, dipole correction) then relaxed it for up to 12 steps, towards 0.12 eV/Å. Atoms tagged 0 stayed where the potentials put them, and those tagged 2 moved as one body. The undoped stacks' and crystalline oxides' values were calculated beforehand in the DFT code, with the same PAW files. A threshold shift is the vacuum step of a blank, which is the same stack with a layer of HfO₂, less this stack's.", "check_against_measurements": "This method missed its check: for six elements, differences between mean shifts were 0.32 V off, where 0.25 was allowed and predicting no change gives 0.44. That supports a large change's direction, and not its size. The other quantities are unchecked. Measured with Sc alone, in other stacks: −0.05 V for a whole film of its oxide, with fixed charge taken out (Adachi et al., ECS Transactions 11(4), 157, 2007).", "limits": "There is no silicon channel, gate metal or fixed charge, and the layer was put at the interface by hand. The potentials have no explicit long-range electrostatics. PET-MAD's energies favour large dipoles more than r²SCAN's do, so it probably exaggerates differences between layers. The slab's free faces can set its gap. The melt's height is fixed by an assumed volume for each oxide, which the added thickness mostly repeats.", "note": "This is one small glass. Its step scatters from glass to glass by 0.6 to 1.2 V, depending on the layer, so only the mean of many is a prediction. A state's shares are as the DFT code divides it among the atoms, and another division would give other shares.", "zero_of_the_shifts": "The blank only adds HfO₂ to HfO₂, which should shift nothing, yet its vacuum step lies 0.26 ± 0.05 V from that of the stack with no layer, for an unknown cause. So the zero of these shifts is unsure by about that much, and those from the blank were mostly more negative than the measured ones. This layer's mean shift is negative from the blank and positive from the stack with no layer, so the calculation doesn't show which way it moves a threshold.", "threshold_shift_of_all_cells_V": {"mean": -0.131, "standard_error": 0.081, "cells": 126, "mean_from_the_stack_with_no_layer": 0.129}, "r2SCAN": {"vacuum_step_hafnia_less_silica_eV": -1.734, "slab_gap_eV": 3.913, "highest_filled_state_shares": {"O": 0.94, "Si": 0.0, "Hf": 0.05, "Sc": 0.01, "Ta": 0.0}, "lowest_empty_state_shares": {"O": 0.33, "Si": 0.0, "Hf": 0.11, "Sc": 0.14, "Ta": 0.42}, "threshold_shift_V": -0.19, "largest_force_left_eV_per_angstrom": 0.662, "dopants": {"Sc": {"effective_coordination_number": 4.91, "oxygen_bond_angstrom": 2.065, "share_of_its_oxygens_on_Si": 0.36, "share_of_its_oxygens_on_Hf": 0.64}, "Ta": {"effective_coordination_number": 5.08, "oxygen_bond_angstrom": 1.958, "share_of_its_oxygens_on_Si": 0.11, "share_of_its_oxygens_on_Hf": 0.56}}, "Si_O_Si_bridges": 43, "oxygens_on_one_Si": 10, "O_O_bonds": 0}, "structure_from_the_learned_potentials": {"cell_angstrom": [10.5, 10.5, 29.0], "elements": "O O O O O Si O Si O O O O Si O Si O Si O Si O O O O Si O Si Si Si O Si O O O Si O Si Si O Si Si O O Si O O Si O Si O O O O O O O Si Si O O O O Si O O O O O O Si O O Si O O O O Hf O Hf Hf Hf Hf O O O O O O O Hf O O O O O O Hf O Hf Hf O O O O O O Hf O O O O Hf O Hf O O O Hf O Hf O O O O Hf O O O O O Hf Hf Hf O O Hf Hf O O Hf O Hf Hf Hf O O O Sc O O Sc Sc O O O O O O Sc Sc O Sc Ta O Ta O", "tags": "1110100010101001100111111110100100011111110100100011001110100000010000101121112222212122212111212212111121221121212122222211221222121111121121121111111111111111111111", "positions_angstrom": [[3.114, 2.07, 9.517], [2.328, 7.653, 9.785], [4.414, 4.322, 12.647], [7.817, 4.798, 7.989], [0.325, 4.479, 12.44], [1.522, 1.25, 6.238], [5.402, 3.393, 7.732], [4.64, 0.647, 6.37], [7.379, 1.573, 11.602], [2.52, 8.545, 5.418], [4.17, 4.659, 9.815], [1.077, 5.396, 6.719], [4.133, 0.863, 9.288], [9.558, 6.74, 7.95], [8.636, 4.002, 6.833], [9.694, 0.919, 9.473], [3.185, 7.18, 12.977], [3.071, 0.876, 6.124], [10.462, 2.067, 8.592], [4.194, 7.962, 14.002], [2.133, 8.277, 12.351], [7.858, 6.807, 10.015], [5.307, 1.237, 10.272], [10.073, 5.391, 11.36], [1.286, 0.949, 11.145], [1.304, 8.002, 10.986], [5.881, 0.965, 11.708], [1.106, 8.886, 6.136], [8.662, 5.586, 12.24], [4.436, 5.568, 5.737], [0.708, 10.421, 5.676], [0.725, 2.996, 9.692], [4.964, 9.688, 5.736], [10.241, 6.297, 6.531], [1.336, 2.779, 5.633], [8.412, 1.124, 12.743], [4.668, 5.2, 11.273], [9.471, 0.124, 12.065], [5.086, 3.202, 13.628], [10.42, 0.188, 10.766], [6.267, 5.295, 11.227], [9.573, 4.922, 9.903], [2.011, 4.146, 6.265], [0.338, 9.175, 10.456], [1.316, 8.785, 7.762], [4.153, 4.334, 8.217], [2.427, 3.165, 11.804], [5.995, 3.208, 6.208], [0.04, 7.7, 5.753], [4.352, 5.691, 7.358], [0.333, 6.766, 11.23], [7.515, 8.884, 15.466], [7.597, 3.036, 6.102], [9.241, 5.176, 5.864], [3.199, 10.055, 9.474], [1.916, 2.338, 10.576], [7.372, 6.423, 11.565], [9.753, 3.099, 7.574], [9.07, 2.377, 13.448], [5.626, 4.54, 5.343], [3.855, 8.33, 7.657], [4.02, 8.399, 6.027], [4.667, 7.1, 5.291], [5.421, 1.825, 5.604], [1.115, 1.322, 7.783], [5.723, 9.909, 12.0], [2.792, 3.655, 7.618], [5.012, 0.698, 7.954], [2.661, 8.774, 8.68], [3.067, 4.83, 5.223], [4.013, 6.614, 11.675], [8.626, 5.834, 8.919], [2.136, 1.23, 16.139], [3.902, 2.392, 17.939], [2.238, 1.993, 23.776], [6.38, 1.574, 16.061], [4.213, 9.556, 19.527], [6.033, 8.416, 19.198], [7.488, 8.391, 23.348], [2.236, 5.804, 22.253], [0.488, 8.392, 23.351], [0.488, 3.14, 23.351], [7.488, 6.918, 21.96], [9.072, 8.456, 19.765], [0.487, 9.642, 21.766], [7.529, 0.313, 13.867], [0.488, 1.669, 21.961], [5.739, 7.246, 23.775], [0.488, 4.392, 21.768], [5.516, 6.602, 18.294], [9.236, 9.685, 23.722], [0.443, 5.434, 18.079], [2.155, 5.433, 20.104], [6.28, 5.191, 16.898], [9.237, 1.993, 23.774], [9.167, 5.567, 20.103], [3.988, 8.39, 23.352], [7.487, 1.668, 21.96], [4.335, 1.42, 16.137], [5.737, 5.804, 22.253], [7.93, 0.053, 17.773], [2.112, 2.808, 19.802], [6.025, 5.634, 19.986], [2.427, 5.973, 13.708], [2.237, 7.244, 23.777], [9.3, 3.071, 19.917], [5.737, 0.555, 22.25], [9.238, 7.244, 23.776], [5.748, 0.271, 20.115], [8.893, 2.23, 16.23], [3.986, 4.39, 21.77], [2.24, 6.512, 18.176], [7.487, 9.641, 21.765], [3.867, 8.633, 15.986], [3.986, 9.64, 21.767], [5.656, 3.043, 20.065], [2.235, 9.686, 23.725], [2.237, 0.555, 22.251], [0.488, 6.918, 21.962], [9.238, 0.556, 22.25], [5.738, 1.995, 23.775], [5.737, 4.436, 23.727], [6.467, 3.706, 14.249], [2.376, 7.44, 16.443], [7.488, 3.14, 23.351], [3.988, 1.668, 21.962], [3.902, 5.247, 18.153], [3.987, 6.917, 21.964], [7.485, 4.391, 21.768], [2.235, 4.435, 23.728], [7.322, 4.004, 19.793], [9.238, 5.805, 22.252], [7.455, 9.73, 19.61], [9.177, 0.434, 20.131], [0.497, 2.74, 17.699], [0.32, 9.656, 19.655], [3.91, 3.783, 19.568], [9.237, 4.434, 23.724], [2.297, 10.472, 19.958], [7.224, 3.585, 16.156], [5.738, 9.686, 23.724], [0.526, 4.08, 19.65], [9.541, 6.843, 18.687], [3.988, 3.14, 23.352], [0.842, 7.926, 18.794], [7.553, 3.065, 18.092], [5.422, 7.595, 16.469], [2.158, 1.366, 18.32], [5.12, 1.805, 12.855], [6.956, 7.472, 12.703], [9.159, 1.758, 18.419], [7.306, 6.751, 15.847], [3.722, 7.694, 18.933], [0.688, 3.317, 14.799], [7.885, 6.992, 17.682], [9.88, 0.2, 15.435], [0.322, 0.337, 18.092], [4.63, 10.261, 15.046], [9.395, 4.194, 13.833], [2.203, 4.069, 13.47], [3.933, 2.971, 14.789], [6.064, 9.049, 13.624], [7.997, 0.184, 15.798], [3.849, 10.179, 17.605], [0.366, 1.877, 15.935], [8.476, 5.094, 15.398]]}, "structure_after_r2SCAN": {"cell_angstrom": [10.5, 10.5, 29.0], "elements": "O O O O O Si O Si O O O O Si O Si O Si O Si O O O O Si O Si Si Si O Si O O O Si O Si Si O Si Si O O Si O O Si O Si O O O O O O O Si Si O O O O Si O O O O O O Si O O Si O O O O Hf O Hf Hf Hf Hf O O O O O O O Hf O O O O O O Hf O Hf Hf O O O O O O Hf O O O O Hf O Hf O O O Hf O Hf O O O O Hf O O O O O Hf Hf Hf O O Hf Hf O O Hf O Hf Hf Hf O O O Sc O O Sc Sc O O O O O O Sc Sc O Sc Ta O Ta O", "tags": "1110100010101001100111111110100100011111110100100011001110100000010000101121112222212122212111212212111121221121212122222211221222121111121121121111111111111111111111", "positions_angstrom": [[3.096, 2.074, 9.337], [2.307, 7.701, 9.826], [4.48, 4.209, 12.745], [7.817, 4.798, 7.989], [0.265, 4.21, 12.371], [1.522, 1.25, 6.238], [5.402, 3.393, 7.732], [4.64, 0.647, 6.37], [7.394, 1.112, 11.426], [2.52, 8.545, 5.418], [4.2, 4.592, 9.823], [1.077, 5.396, 6.719], [4.122, 0.864, 9.272], [9.558, 6.74, 7.95], [8.636, 4.002, 6.833], [9.768, 0.893, 9.52], [3.13, 6.928, 13.02], [3.071, 0.876, 6.124], [10.462, 2.067, 8.592], [4.191, 7.617, 14.057], [2.122, 8.094, 12.456], [7.833, 6.751, 10.034], [5.129, 1.319, 10.406], [10.08, 5.258, 11.357], [1.442, 0.93, 11.049], [1.295, 7.924, 11.068], [5.824, 0.856, 11.735], [1.106, 8.886, 6.136], [8.694, 5.518, 12.265], [4.436, 5.568, 5.737], [0.708, 10.421, 5.676], [0.73, 3.01, 9.676], [4.964, 9.688, 5.736], [10.241, 6.297, 6.531], [1.336, 2.779, 5.633], [8.318, 1.016, 12.729], [4.68, 5.038, 11.315], [9.739, 0.465, 12.222], [5.024, 3.123, 13.809], [10.524, 0.217, 10.829], [6.286, 5.149, 11.269], [9.538, 4.879, 9.891], [2.011, 4.146, 6.265], [0.266, 9.123, 10.72], [1.316, 8.785, 7.762], [4.153, 4.334, 8.217], [2.573, 3.204, 11.632], [5.995, 3.208, 6.208], [0.04, 7.7, 5.753], [4.352, 5.691, 7.358], [0.428, 6.586, 11.234], [7.271, 8.645, 15.362], [7.597, 3.036, 6.102], [9.241, 5.176, 5.864], [3.212, 10.049, 9.468], [1.976, 2.342, 10.458], [7.379, 6.3, 11.563], [9.753, 3.099, 7.574], [8.435, 2.41, 13.513], [5.626, 4.54, 5.343], [3.855, 8.33, 7.657], [4.02, 8.399, 6.027], [4.667, 7.1, 5.291], [5.421, 1.825, 5.604], [1.115, 1.322, 7.783], [5.426, 9.857, 12.048], [2.792, 3.655, 7.618], [5.012, 0.698, 7.954], [2.661, 8.774, 8.68], [3.067, 4.83, 5.223], [3.953, 6.423, 11.696], [8.626, 5.834, 8.919], [2.156, 0.788, 16.092], [3.91, 1.973, 17.844], [2.215, 1.534, 23.72], [6.402, 1.239, 15.943], [4.213, 9.101, 19.522], [6.077, 7.955, 19.095], [7.465, 7.931, 23.293], [2.213, 5.345, 22.198], [0.464, 7.932, 23.296], [0.465, 2.681, 23.295], [7.465, 6.458, 21.905], [9.086, 8.023, 19.731], [0.464, 9.183, 21.711], [7.584, -0.024, 13.753], [0.465, 1.21, 21.906], [5.715, 6.786, 23.719], [0.465, 3.933, 21.713], [5.469, 6.128, 18.401], [9.212, 9.225, 23.666], [0.491, 5.002, 18.016], [2.173, 4.991, 20.039], [6.916, 4.751, 17.741], [9.213, 1.534, 23.719], [9.092, 5.187, 20.01], [3.965, 7.931, 23.296], [7.463, 1.208, 21.905], [4.28, 1.103, 16.034], [5.714, 5.345, 22.197], [7.942, -0.395, 17.684], [2.135, 2.359, 19.772], [5.803, 5.207, 20.13], [2.337, 5.708, 13.702], [2.214, 6.784, 23.722], [9.305, 2.702, 19.812], [5.713, 0.096, 22.195], [9.214, 6.784, 23.721], [5.751, -0.203, 20.064], [8.922, 1.908, 16.266], [3.962, 3.931, 21.714], [2.261, 6.084, 18.125], [7.464, 9.182, 21.709], [4.01, 8.195, 16.05], [3.962, 9.181, 21.712], [5.653, 2.654, 19.99], [2.212, 9.226, 23.67], [2.213, 0.096, 22.196], [0.464, 6.459, 21.906], [9.214, 0.096, 22.194], [5.714, 1.535, 23.72], [5.713, 3.977, 23.672], [6.02, 3.769, 14.894], [2.468, 7.085, 16.442], [7.464, 2.68, 23.296], [3.964, 1.209, 21.906], [3.915, 4.799, 18.042], [3.964, 6.458, 21.909], [7.462, 3.932, 21.712], [2.211, 3.976, 23.672], [7.313, 3.666, 19.627], [9.214, 5.345, 22.196], [7.475, 9.293, 19.533], [9.17, 0.003, 20.077], [0.556, 2.326, 17.66], [0.322, 9.22, 19.608], [3.93, 3.378, 19.556], [9.214, 3.974, 23.669], [2.299, 10.028, 19.922], [7.313, 3.205, 16.333], [5.715, 9.226, 23.669], [0.554, 3.634, 19.58], [9.611, 6.454, 18.594], [3.964, 2.68, 23.297], [0.886, 7.488, 18.788], [7.452, 2.33, 18.163], [5.483, 6.921, 16.481], [2.192, 0.914, 18.291], [5.519, 1.829, 13.014], [6.929, 7.357, 12.664], [9.168, 1.301, 18.409], [7.394, 6.561, 15.752], [3.712, 7.234, 18.992], [0.605, 2.832, 14.651], [8.434, 7.045, 17.212], [9.835, -0.099, 15.369], [0.353, -0.094, 18.046], [4.628, 9.894, 15.079], [9.407, 3.99, 13.863], [2.144, 3.8, 13.403], [3.703, 2.594, 14.663], [5.952, 8.873, 13.557], [7.92, -0.117, 15.738], [3.87, 9.718, 17.614], [0.392, 1.458, 15.914], [8.436, 4.757, 15.421]]}, "run_times": ["melt and quench of 2 cells with the learned potential PET-MAD, 64 runs (166 atoms): 2,144 to 5,477 s each on 4 vCPUs (AMD EPYC, Intel Xeon).", "r²SCAN relaxation, 127 runs (166 atoms): 121 to 1,001 s each on 16 vCPUs (AMD EPYC, Intel Xeon).", "HSE06 single point, 4 runs (166 atoms): 422 to 528 s each on 16 vCPUs (AMD EPYC)."]}